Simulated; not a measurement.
{"material": "amorphous Ge₂₈S₇₂", "family": "selector and phase-change alloys", "design": {"base": "S", "second": "Ge", "second_percent": 28, "third": null, "third_percent": 0, "fourth": null, "fourth_percent": 0}, "nominal_atomic_percent": {"Ge": 28.0, "S": 72.0}, "method": "One cell of this glass, which learned potentials quenched from the melt and DFT then relaxed. One cell's values scatter about the glass's. The melts were cooled under a load, which was chosen to bring six trial glasses near their measured densities. So fast a quench leaves more disorder than a real glass has, and the composition may really crystallise or unmix. VASP then calculated the cells in r²SCAN+rVV10 at one k-point, without spin. A cell counts as relaxed if no force is over 0.15 eV/Å. A learned potential proposes how the ions follow a strain or a field, and directions in which it slides are pinned. That can leave one cell's modulus a fifth too high. The moduli are Voigt's averages, an upper bound. Neighbours are counted within 0.4 Å of the sum of their covalent radii but not across four-membered rings, and their means are over the atoms. The mean bond length averages each kind of bond's median. The formation energy is from the elements' crystals and molecules, whose runs had their own cutoff and k-meshes, with no correction. The electrons' responses are plain r²SCAN's. The spectrum is of independent electrons on a finer mesh, with the empty bands raised by HSE06's shift. Tauc's line is fitted where α is 100,000 to 400,000 per cm. The index is at 1550 nm, from that spectrum alone. The index leaves out the defects' absorption, below the Tauc gap or under 0.25 eV in r²SCAN. A nearly gapless cell's index can be a fifth from the others'.", "check_against_measurements": {"summary": "Against measurements on chalcogenide films and glasses, this method's mean error, and its root-mean-square error in a change, were: density 3% low and 4% (32 cases, and 1 with no value); Young's modulus 14% low and 20% (32 cases); index 7% high and 11% (18 cases); dielectric constant κ 4% high and 24% (8 cases, and 2 with no value); Tauc gap 22% low and 29% (27 cases). Over amorphous materials of all sorts, they were 1% high and 2% for 50 bond lengths, and 1% high and 13% for 53 coordination numbers. Between like materials the Tauc gap did no better than predicting no change. There were too few cases to judge dielectric constant κ. No formation energy or thermal conductivity was compared.", "properties": {"density": {"bar": "met", "least_change_taken_as_resolved": "10%"}, "Young's modulus": {"bar": "missed, with an error in a change of 20%, against a bar of 13% and 44% for predicting no change", "least_change_taken_as_resolved": "22%"}, "refractive index": {"bar": "missed, with an error in a change of 11%, against a bar of 3.5% and 22% for predicting no change", "least_change_taken_as_resolved": "13%"}, "mean bond length": {"bar": "missed, with an error in a change of 2.7% among films, against a bar of 2% and 22% for predicting no change", "least_change_taken_as_resolved": "4%"}, "mean coordination number": {"bar": "missed, with an error in a change of 13% (15% among films), against a bar of 10% and 69% for predicting no change", "least_change_taken_as_resolved": "17%"}}, "failed": {"Tauc gap, between like materials": "an error in a change of 29%, against a bar of 9% and 24% for predicting no change"}}, "atoms_in_the_cell": {"Ge": 28, "S": 72}, "density_g_per_cm3": 2.426, "youngs_modulus_gpa": 9.046, "mean_coordination": 2.56, "mean_bond_length_angstrom": 2.212, "formation_energy_ev_per_atom": -0.237, "static_dielectric_constant": 5.138, "refractive_index": 1.963, "tauc_gap_ev": 2.158, "bulk_modulus_gpa": 7.862, "shear_modulus_gpa": 3.457, "electronic_dielectric_constant": 3.892, "hse06_gap_between_levels_at_gamma_ev": 3.036, "failures": [], "structure_from_the_learned_potential": {"cubic_cell_side_angstrom": 14.342, "positions_angstrom": {"Ge": [[3.311, 4.09, 6.971], [0.057, 0.238, 12.851], [2.333, 13.786, 1.233], [10.645, 13.441, 4.182], [10.175, 0.573, 1.728], [14.266, 6.228, 11.286], [12.326, 12.626, 7.054], [2.781, 8.506, 1.011], [6.75, 9.338, 5.645], [5.958, 2.675, 5.405], [8.733, 4.524, 6.379], [1.473, 12.03, 6.292], [1.588, 11.643, 9.075], [8.681, 1.02, 10.948], [5.384, 7.102, 13.809], [5.657, 6.054, 5.613], [10.79, 4.557, 3.598], [4.524, 0.954, 2.537], [7.331, 13.049, 9.693], [7.926, 8.428, 14.26], [2.099, 10.979, 3.117], [0.477, 3.671, 7.125], [11.328, 8.302, 13.769], [11.522, 0.199, 13.12], [11.963, 3.665, 6.729], [9.69, 10.846, 6.009], [2.507, 7.289, 12.199], [5.695, 10.786, 8.863]], "S": [[4.469, 13.25, 1.634], [4.516, 6.385, 11.897], [0.913, 9.183, 3.758], [3.748, 6.259, 6.708], [5.234, 0.72, 4.628], [9.173, 3.868, 2.212], [0.846, 3.125, 11.692], [0.822, 12.256, 1.801], [12.087, 14.302, 2.721], [7.137, 5.769, 7.283], [5.963, 9.259, 13.66], [6.001, 7.774, 4.249], [5.245, 9.318, 7.268], [9.996, 2.635, 0.83], [11.665, 9.305, 1.394], [5.819, 2.756, 10.977], [12.446, 7.493, 10.935], [8.765, 14.319, 3.319], [7.375, 6.243, 14.268], [11.178, 10.806, 7.635], [12.901, 8.951, 12.312], [7.496, 13.688, 11.827], [11.589, 2.813, 4.707], [13.529, 4.168, 10.895], [13.412, 5.364, 6.707], [10.989, 6.079, 14.045], [2.162, 14.119, 13.38], [3.01, 12.202, 4.716], [7.828, 3.082, 11.295], [5.472, 4.404, 4.101], [1.962, 4.014, 8.725], [10.693, 11.226, 4.054], [9.457, 8.934, 12.737], [1.561, 7.325, 10.199], [2.97, 11.453, 10.83], [8.567, 0.322, 8.815], [1.89, 3.278, 5.443], [13.305, 2.123, 7.615], [9.852, 13.661, 14.263], [8.151, 2.503, 5.636], [2.336, 1.389, 2.348], [10.83, 1.422, 11.39], [0.718, 8.327, 1.893], [4.203, 9.913, 10.338], [13.806, 12.303, 5.391], [4.852, 3.016, 12.754], [5.346, 12.979, 8.679], [2.577, 9.24, 13.262], [12.411, 5.883, 2.761], [10.108, 8.357, 2.351], [1.961, 13.493, 7.884], [0.533, 1.289, 10.889], [6.86, 11.312, 4.59], [10.193, 4.071, 8.012], [7.812, 10.867, 9.566], [5.487, 1.369, 13.846], [10.905, 14.158, 6.277], [5.045, 2.792, 7.426], [1.753, 10.133, 7.453], [8.821, 8.836, 6.265], [12.543, 5.34, 0.792], [3.94, 6.618, 1.109], [3.857, 10.117, 2.071], [13.783, 11.598, 9.751], [13.034, 13.367, 9.043], [13.062, 1.549, 14.079], [9.637, 5.917, 4.892], [8.404, 9.387, 1.883], [12.946, 12.914, 12.592], [0.956, 6.08, 13.267], [7.925, 12.277, 6.067], [5.997, 2.162, 1.333]]}}, "structure_relaxed_by_dft": {"cubic_cell_side_angstrom": 14.378, "positions_angstrom": {"Ge": [[3.333, 4.09, 7.029], [0.064, 0.29, 12.838], [2.354, 13.878, 1.222], [10.654, 13.507, 4.133], [10.201, 0.65, 1.685], [14.312, 6.232, 11.325], [12.319, 12.682, 7.039], [2.783, 8.546, 1.044], [6.739, 9.371, 5.578], [5.958, 2.664, 5.457], [8.748, 4.48, 6.429], [1.427, 12.094, 6.303], [1.511, 11.658, 9.099], [8.699, 1.021, 10.872], [5.393, 7.076, 13.923], [5.678, 6.051, 5.644], [10.833, 4.582, 3.664], [4.556, 0.972, 2.574], [7.306, 13.075, 9.658], [7.967, 8.366, 14.372], [2.097, 11.067, 3.112], [0.478, 3.652, 7.143], [11.442, 8.252, 13.895], [11.545, 0.255, 13.064], [11.982, 3.596, 6.746], [9.666, 10.93, 5.974], [2.528, 7.277, 12.267], [5.66, 10.802, 8.832]], "S": [[4.475, 13.302, 1.673], [4.529, 6.331, 12.008], [0.894, 9.28, 3.742], [3.778, 6.264, 6.769], [5.214, 0.713, 4.691], [9.231, 3.943, 2.242], [0.889, 3.131, 11.721], [0.833, 12.349, 1.778], [12.105, 14.343, 2.657], [7.148, 5.737, 7.324], [6.013, 9.22, 13.723], [6.03, 7.733, 4.23], [5.197, 9.393, 7.176], [10.079, 2.737, 0.842], [11.715, 9.274, 1.485], [5.819, 2.75, 11.065], [12.501, 7.531, 11.003], [8.778, 0.024, 3.266], [7.368, 6.192, 0.058], [11.155, 10.863, 7.61], [12.965, 8.964, 12.397], [7.544, 13.724, 11.787], [11.584, 2.773, 4.707], [13.603, 4.159, 10.918], [13.406, 5.316, 6.724], [11.272, 6.014, 14.148], [2.176, 14.255, 13.405], [2.997, 12.262, 4.753], [7.851, 3.094, 11.17], [5.441, 4.388, 4.146], [1.949, 4.031, 8.761], [10.689, 11.286, 4.013], [9.529, 8.813, 12.86], [1.594, 7.335, 10.256], [2.924, 11.382, 10.826], [8.501, 0.326, 8.736], [1.931, 3.287, 5.477], [13.36, 2.063, 7.602], [9.832, 13.834, 14.212], [8.159, 2.485, 5.623], [2.38, 1.465, 2.312], [10.875, 1.378, 11.246], [0.689, 8.444, 1.872], [4.122, 9.857, 10.227], [13.811, 12.395, 5.369], [5.033, 3.066, 12.905], [5.276, 12.996, 8.723], [2.627, 9.249, 13.31], [12.433, 5.985, 2.942], [10.139, 8.32, 2.417], [1.887, 13.538, 7.926], [0.606, 1.304, 10.873], [6.859, 11.338, 4.494], [10.211, 3.962, 8.051], [7.787, 10.888, 9.515], [5.719, 1.376, 13.961], [10.885, 14.206, 6.245], [5.073, 2.793, 7.501], [1.683, 10.173, 7.448], [8.815, 8.9, 6.223], [12.797, 5.442, 1.002], [3.919, 6.637, 1.183], [3.867, 10.188, 2.08], [13.727, 11.626, 9.776], [13.01, 13.393, 9.055], [13.077, 1.646, 13.996], [9.664, 5.916, 4.991], [8.43, 9.352, 1.945], [12.987, 12.974, 12.648], [0.949, 6.085, 13.315], [7.859, 12.318, 5.999], [6.149, 2.109, 1.428]]}}, "run_times": ["melt and quench on a learned NEP in LAMMPS, and an anneal on PET-MAD-S 1.6, 6 runs (100 atoms): 797 to 855 s each on 4 vCPUs (Intel Xeon).", "r²SCAN+rVV10 relaxation in VASP, 6 runs (100 atoms): 388 to 2,628 s each on 16 vCPUs (AMD EPYC, Intel Xeon).", "r²SCAN response to a field in VASP, 4 runs (100 atoms): 1,295 to 2,359 s each on 16 vCPUs (AMD EPYC, Intel Xeon).", "r²SCAN+rVV10 force constants in VASP, 4 runs (100 atoms): 605 to 999 s each on 16 vCPUs (AMD EPYC, Intel Xeon).", "r²SCAN+rVV10 elastic constants in VASP, 6 runs (100 atoms): 719 to 1,382 s each on 16 vCPUs (AMD EPYC, Intel Xeon).", "HSE06 levels in VASP, 4 runs (100 atoms): 174 to 309 s each on 16 vCPUs (AMD EPYC, Intel Xeon).", "r²SCAN optical spectrum in VASP, 4 runs (100 atoms): 606 to 747 s each on 16 vCPUs (AMD EPYC)."]}